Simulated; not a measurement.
{"material": "β-In₀.₂₅Ga₁.₇₅O₃/β-AlIn₀.₂₅Ga₀.₇₅O₃ on β-Ga₂O₃(−201)", "family": "junctions of β-Ga₂O₃'s alloys", "design": {"substrate": "beta-Ga2O3", "face": "-201", "first": "beta-In0.25Ga1.75O3", "second": "beta-AlIn0.25Ga0.75O3"}, "junction": "β-In₀.₂₅Ga₁.₇₅O₃/β-AlIn₀.₂₅Ga₀.₇₅O₃ on β-Ga₂O₃(−201)", "structure": "β-gallia", "substrate": "β-Ga₂O₃", "face": "(−201)", "method": {"program": "dft", "version": "0.2.0 for most permittivities and relaxations of superlattices", "settings": "PAW at 520 eV. Each layer is relaxed in r²SCAN as a strained bulk crystal. Its band edges are those of a dielectric-dependent hybrid, which is PBE0 with its share of exact exchange set once to the inverse of the layer's electronic permittivity in r²SCAN. r²SCAN adds the shifts from a finer k-mesh and from spin–orbit coupling. The potentials at the atoms of an r²SCAN superlattice line up the two layers, whose middles are held while the interfaces relax, and the barriers are the mean of its two interfaces'."}, "check_against_measurements": {"summary": "The barrier for electrons was compared with 10 measured junctions of β-(Al,Ga)₂O₃ on β-Ga₂O₃ (Bhuiyan et al., 2020, 2021 and 2023; Wakabayashi et al., 2018), each a valence offset from photoemission plus measured gaps, with up to 52% Al, which was rounded to eighths. Its mean error was 0.07 eV in a value and 0.12 eV in a change between two junctions, but nine of the ten come from one laboratory and are uncertain by 0.15 to 0.2 eV, and four are on (100), which isn't offered here since its calculated value depends by up to 0.2 eV on where the alloy's cell is cut. The barrier for holes, on which the type of alignment rests, failed its check, and the face's effect, alloys with In or more Al, other substrates and the gaps are unchecked.", "properties": {"barrier for electrons": {"bar": "met", "least_change_taken_as_resolved": "0.2 eV"}}, "failed": {"barrier for holes": "an error in a change of 0.133 eV, against a bar of 0.06 and 0.125 for predicting no change"}}, "warnings": "An alloy is one small ordered cell, the interfaces are undoped, and the atoms don't vibrate. Whether a layer could be grown, or would relax its strain, separate or take another structure, is untested.", "definitions": "The barrier for electrons is the second layer's conduction edge less the first's, and that for holes is the first's valence edge less the second's. Of the four methods, the last is the result, and the only one that the check against measurements speaks of. The substrate only sets the lattice in the plane. Strain is positive under tension, against a lattice that in an alloy is interpolated linearly between calculated ones.", "barriers_from_the_first_layer_into_the_second_eV": {"r²SCAN": {"electrons": 0.601, "holes": -0.018}, "HSE06": {"electrons": 0.546, "holes": 0.0}, "dielectric-dependent hybrid": {"electrons": 0.66, "holes": 0.215}, "that hybrid with spin–orbit coupling": {"electrons": 0.661, "holes": 0.215}}, "calculated_alignment": "straddling (type I)", "layers": [{"material": "β-In₀.₂₅Ga₁.₇₅O₃", "is_an_ordered_model_of_an_alloy": true, "strains_along_the_cell_vectors_in_the_plane_percent": [-1.73, -1.52], "principal_strains_in_the_plane_percent": [-1.73, -1.52], "strain_along_the_growth_percent": 1.47, "mean_bonds_A": {"In–O": 2.131, "Ga–O": 1.998, "Ga–O in tetrahedra": 1.841}, "electronic_permittivity_r2scan": 3.8, "share_of_exact_exchange": 0.263, "orbitals_of_the_edges_r2scan": {"valence": {"O 2p": 0.982, "Ga 4p": 0.005, "Ga 3d": 0.007}, "conduction": {"O 2s": 0.312, "O 2p": 0.015, "In 5s": 0.106, "Ga 4s": 0.551, "Ga 4p": 0.015}}, "gap_eV": {"r²SCAN": 2.869, "HSE06": 4.012, "dielectric-dependent hybrid": 4.871, "that hybrid with spin–orbit coupling": 4.871}, "structure_before_relaxing_A": {"symbols": ["O", "O", "O", "O", "O", "O", "O", "O", "O", "O", "O", "O", "In", "Ga", "Ga", "Ga", "Ga", "Ga", "Ga", "Ga"], "cell": [[14.736743, 0.0, 0.0], [0.0, 3.039, 0.0], [3.49554, 0.0, 4.776452]], "positions": [[3.307989, 0.0, 1.03649], [10.67636, 1.5195, 1.03649], [13.0742, 0.0, 1.050819], [5.705828, 1.5195, 1.050819], [8.235743, 0.0, 1.26576], [15.604115, 1.5195, 1.26576], [9.99654, 0.0, 3.510692], [2.628169, 1.5195, 3.510692], [5.158084, 0.0, 3.725632], [12.526455, 1.5195, 3.725632], [14.924294, 0.0, 3.739962], [7.555923, 1.5195, 3.739962], [5.031466, 0.0, 0.028659], [12.399838, 1.5195, 0.028659], [13.200817, 0.0, 4.747793], [5.832445, 1.5195, 4.747793], [14.756219, 0.0, 1.838934], [7.387848, 1.5195, 1.838934], [3.476064, 0.0, 2.937518], [10.844436, 1.5195, 2.937518]]}, "structure_after_relaxing_A": {"symbols": ["O", "O", "O", "O", "O", "O", "O", "O", "O", "O", "O", "O", "In", "Ga", "Ga", "Ga", "Ga", "Ga", "Ga", "Ga"], "cell": [[14.736743, 0.0, 0.0], [0.0, 3.039, 0.0], [3.434852, 0.0, 4.799467]], "positions": [[3.158872, 0.0, 1.077768], [10.693523, 1.5195, 0.992275], [13.031119, 0.0, 1.060572], [5.746108, 1.5195, 1.242337], [8.277822, -0.0, 1.256624], [15.507452, 1.5195, 1.295759], [10.113248, -0.0, 3.423525], [2.555837, 1.5195, 3.535228], [5.003913, 0.0, 3.806864], [12.551411, 1.5195, 3.733213], [14.893311, -0.0, 3.752613], [7.410018, 1.5195, 3.72015], [5.070134, -0.0, 0.001222], [12.417858, 1.5195, -0.011127], [13.17319, 0.0, 4.773015], [5.647355, 1.5195, 4.807818], [14.676385, 0.0, 1.891449], [7.440433, 1.5195, 1.869412], [3.389092, -0.0, 2.931362], [10.958874, 1.5195, 2.834595]]}}, {"material": "β-AlIn₀.₂₅Ga₀.₇₅O₃", "is_an_ordered_model_of_an_alloy": true, "strains_along_the_cell_vectors_in_the_plane_percent": [0.11, 0.6], "principal_strains_in_the_plane_percent": [0.11, 0.6], "strain_along_the_growth_percent": -0.18, "mean_bonds_A": {"In–O": 2.132, "Al–O": 1.955, "Al–O in tetrahedra": 1.797, "Ga–O in tetrahedra": 1.841}, "electronic_permittivity_r2scan": 3.4, "share_of_exact_exchange": 0.294, "orbitals_of_the_edges_r2scan": {"valence": {"O 2p": 0.98, "Al 3p": 0.007}, "conduction": {"O 2s": 0.286, "O 2p": 0.09, "In 5s": 0.165, "Al 3s": 0.14, "Al 3p": 0.008, "Ga 4s": 0.296, "Ga 4p": 0.011}}, "gap_eV": {"r²SCAN": 3.452, "HSE06": 4.558, "dielectric-dependent hybrid": 5.746, "that hybrid with spin–orbit coupling": 5.746}, "structure_before_relaxing_A": {"symbols": ["O", "O", "O", "O", "O", "O", "O", "O", "O", "O", "O", "O", "In", "Al", "Al", "Al", "Al", "Ga", "Ga", "Ga"], "cell": [[14.736743, 0.0, 0.0], [0.0, 3.039, 0.0], [3.399113, 0.0, 4.64372]], "positions": [[3.287064, 0.0, 1.007687], [10.655436, 1.5195, 1.007687], [13.052986, 0.0, 1.021618], [5.684614, 1.5195, 1.021618], [8.21019, 0.0, 1.230586], [15.578561, 1.5195, 1.230586], [9.925667, 0.0, 3.413134], [2.557295, 1.5195, 3.413134], [5.082871, 0.0, 3.622101], [12.451243, 1.5195, 3.622101], [14.848792, 0.0, 3.636033], [7.480421, 1.5195, 3.636033], [5.030887, 0.0, 0.027862], [12.399259, 1.5195, 0.027862], [13.104969, 0.0, 4.615858], [5.736597, 1.5195, 4.615858], [14.719095, 0.0, 1.787832], [7.350723, 1.5195, 1.787832], [3.416761, 0.0, 2.855888], [10.785133, 1.5195, 2.855888]]}, "structure_after_relaxing_A": {"symbols": ["O", "O", "O", "O", "O", "O", "O", "O", "O", "O", "O", "O", "In", "Al", "Al", "Al", "Al", "Ga", "Ga", "Ga"], "cell": [[14.736743, 0.0, 0.0], [0.0, 3.039, 0.0], [3.457972, 0.0, 4.645334]], "positions": [[3.086415, -0.0, 1.039402], [10.767734, 1.5195, 0.932976], [13.088442, -0.0, 0.976015], [5.774013, 1.5195, 1.174379], [8.386043, 0.0, 1.196923], [15.463476, 1.5195, 1.257423], [10.16043, 0.0, 3.339848], [2.503892, 1.5195, 3.447463], [4.974859, -0.0, 3.753018], [12.619109, 1.5195, 3.677327], [14.897972, -0.0, 3.597919], [7.332486, 1.5195, 3.600368], [5.01572, -0.0, -0.014876], [12.409303, 1.5195, -0.00709], [13.279413, 0.0, 4.608712], [5.621607, 1.5195, 4.675388], [14.690687, -0.0, 1.784245], [7.488544, 1.5195, 1.744209], [3.359591, -0.0, 2.887664], [11.027418, 1.5195, 2.782024]]}}], "superlattice": {"thicknesses_A": {"β-AlIn₀.₂₅Ga₀.₇₅O₃": 13.9, "β-In₀.₂₅Ga₁.₇₅O₃": 14.4}, "atoms_held": [1, 4, 7, 10, 13, 16, 19, 22, 25, 28, 31, 34, 37, 40, 43, 46, 49, 52, 55, 58, 61, 64, 67, 70, 73, 76, 79, 82, 85, 88, 91, 94, 97, 100, 103, 106, 109, 112, 115, 118], "structure_before_relaxing_A": {"symbols": ["O", "O", "O", "O", "O", "O", "O", "O", "O", "O", "O", "O", "O", "O", "O", "O", "O", "O", "O", "O", "O", "O", "O", "O", "O", "O", "O", "O", "O", "O", "O", "O", "O", "O", "O", "O", "In", "In", "In", "Al", "Al", "Al", "Al", "Al", "Al", "Al", "Al", "Al", "Al", "Al", "Al", "Ga", "Ga", "Ga", "Ga", "Ga", "Ga", "Ga", "Ga", "Ga", "O", "O", "O", "O", "O", "O", "O", "O", "O", "O", "O", "O", "O", "O", "O", "O", "O", "O", "O", "O", "O", "O", "O", "O", "O", "O", "O", "O", "O", "O", "O", "O", "O", "O", "O", "O", "In", "In", "In", "Ga", "Ga", "Ga", "Ga", "Ga", "Ga", "Ga", "Ga", "Ga", "Ga", "Ga", "Ga", "Ga", "Ga", "Ga", "Ga", "Ga", "Ga", "Ga", "Ga", "Ga"], "cell": [[14.736743, 0.0, 0.0], [0.0, 3.039, 0.0], [5.941729, 0.0, 28.334403]], "positions": [[3.086415, 0.0, 1.039402], [6.544387, 0.0, 5.684736], [10.002359, 0.0, 10.33007], [10.767734, 1.5195, 0.932976], [14.225706, 1.5195, 5.57831], [2.946935, 1.5195, 10.223644], [13.088442, 0.0, 0.976015], [1.809671, 0.0, 5.621349], [5.267643, 0.0, 10.266683], [5.774013, 1.5195, 1.174379], [9.231985, 1.5195, 5.819713], [12.689957, 1.5195, 10.465047], [8.386043, 0.0, 1.196923], [11.844015, 0.0, 5.842257], [15.301987, 0.0, 10.487591], [0.726733, 1.5195, 1.257423], [4.184705, 1.5195, 5.902757], [7.642677, 1.5195, 10.548091], [10.16043, 0.0, 3.339848], [13.618402, 0.0, 7.985182], [17.076374, 0.0, 12.630516], [2.503892, 1.5195, 3.447463], [5.961864, 1.5195, 8.092797], [9.419836, 1.5195, 12.738131], [4.974859, 0.0, 3.753018], [8.432831, 0.0, 8.398352], [11.890803, 0.0, 13.043686], [12.619109, 1.5195, 3.677327], [16.077081, 1.5195, 8.322661], [4.79831, 1.5195, 12.967995], [14.897972, 0.0, 3.597919], [3.619201, 0.0, 8.243253], [7.077173, 0.0, 12.888587], [7.332486, 1.5195, 3.600368], [10.790458, 1.5195, 8.245702], [14.24843, 1.5195, 12.891036], [10.957449, 0.0, 28.319527], [8.473692, 0.0, 4.630458], [11.931664, 0.0, 9.275792], [18.351032, 1.5195, 28.327313], [1.130532, 1.5195, 4.638244], [4.588504, 1.5195, 9.283578], [13.279413, 0.0, 4.608712], [2.000642, 0.0, 9.254046], [5.458614, 0.0, 13.89938], [5.621607, 1.5195, 4.675388], [9.079579, 1.5195, 9.320722], [12.537551, 1.5195, 13.966056], [14.690687, 0.0, 1.784245], [3.411916, 0.0, 6.429579], [6.869888, 0.0, 11.074913], [7.488544, 1.5195, 1.744209], [10.946516, 1.5195, 6.389543], [14.404488, 1.5195, 11.034877], [3.359591, 0.0, 2.887664], [6.817563, 0.0, 7.532998], [10.275535, 0.0, 12.178332], [11.027418, 1.5195, 2.782024], [14.48539, 1.5195, 7.427358], [3.206619, 1.5195, 12.072692], [13.532788, 0.0, 15.01377], [16.96764, 0.0, 19.813237], [5.665749, 0.0, 24.612704], [6.330696, 1.5195, 14.928277], [9.765548, 1.5195, 19.727744], [13.2004, 1.5195, 24.527211], [8.668292, 0.0, 14.996574], [12.103144, 0.0, 19.796041], [15.537996, 0.0, 24.595508], [16.120024, 1.5195, 15.178339], [4.818133, 1.5195, 19.977806], [8.252985, 1.5195, 24.777273], [3.914995, 0.0, 15.192626], [7.349847, 0.0, 19.992093], [10.784699, 0.0, 24.79156], [11.144625, 1.5195, 15.231761], [14.579477, 1.5195, 20.031228], [18.014329, 1.5195, 24.830695], [5.750421, 0.0, 17.359527], [9.185273, 0.0, 22.158994], [12.620125, 0.0, 26.958461], [12.929753, 1.5195, 17.47123], [16.364605, 1.5195, 22.270697], [19.799457, 1.5195, 27.070164], [15.377829, 0.0, 17.742866], [18.812681, 0.0, 22.542333], [7.51079, 0.0, 27.3418], [8.188584, 1.5195, 17.669215], [11.623436, 1.5195, 22.468682], [15.058288, 1.5195, 27.268149], [10.530484, 0.0, 17.688615], [13.965336, 0.0, 22.488082], [17.400188, 0.0, 27.287549], [17.783934, 1.5195, 17.656152], [6.482043, 1.5195, 22.455619], [9.916895, 1.5195, 27.255086], [15.44405, 0.0, 13.937224], [4.142159, 0.0, 18.736691], [7.577011, 0.0, 23.536158], [8.055031, 1.5195, 13.924875], [11.489883, 1.5195, 18.724342], [14.924735, 1.5195, 23.523809], [8.810363, 0.0, 18.709017], [12.245215, 0.0, 23.508484], [15.680067, 0.0, 28.307951], [16.021271, 1.5195, 18.74382], [19.456123, 1.5195, 23.543287], [2.212503, 1.5195, 0.008351], [10.313558, 0.0, 15.827451], [13.74841, 0.0, 20.626918], [17.183262, 0.0, 25.426385], [17.814349, 1.5195, 15.805414], [6.512458, 1.5195, 20.604881], [9.94731, 1.5195, 25.404348], [13.763008, 0.0, 16.867364], [17.19786, 0.0, 21.666831], [5.895969, 0.0, 26.466298], [6.596047, 1.5195, 16.770597], [10.030899, 1.5195, 21.570064], [13.465751, 1.5195, 26.369531]]}, "structure_after_relaxing_A": {"symbols": ["O", "O", "O", "O", "O", "O", "O", "O", "O", "O", "O", "O", "O", "O", "O", "O", "O", "O", "O", "O", "O", "O", "O", "O", "O", "O", "O", "O", "O", "O", "O", "O", "O", "O", "O", "O", "In", "In", "In", "Al", "Al", "Al", "Al", "Al", "Al", "Al", "Al", "Al", "Al", "Al", "Al", "Ga", "Ga", "Ga", "Ga", "Ga", "Ga", "Ga", "Ga", "Ga", "O", "O", "O", "O", "O", "O", "O", "O", "O", "O", "O", "O", "O", "O", "O", "O", "O", "O", "O", "O", "O", "O", "O", "O", "O", "O", "O", "O", "O", "O", "O", "O", "O", "O", "O", "O", "In", "In", "In", "Ga", "Ga", "Ga", "Ga", "Ga", "Ga", "Ga", "Ga", "Ga", "Ga", "Ga", "Ga", "Ga", "Ga", "Ga", "Ga", "Ga", "Ga", "Ga", "Ga", "Ga"], "cell": [[14.736743, 0.0, 0.0], [0.0, 3.039, 0.0], [5.941729, 0.0, 28.334403]], "positions": [[3.129783, 0.0, 1.029981], [6.544387, 0.0, 5.684736], [10.011065, 0.0, 10.333402], [10.806677, 1.5195, 0.938489], [14.225706, 1.5195, 5.57831], [2.943226, 1.5195, 10.225381], [13.108079, 0.0, 0.960931], [1.809671, 0.0, 5.621349], [5.263883, -0.0, 10.260308], [5.745303, 1.5195, 1.159005], [9.231985, 1.5195, 5.819713], [12.694144, 1.5195, 10.481377], [8.326082, -0.0, 1.213962], [11.844015, 0.0, 5.842257], [15.295877, -0.0, 10.488987], [0.695858, 1.5195, 1.281593], [4.184705, 1.5195, 5.902757], [7.644833, 1.5195, 10.556911], [10.154571, -0.0, 3.334916], [13.618402, 0.0, 7.985182], [17.044905, -0.0, 12.631741], [2.504667, 1.5195, 3.440177], [5.961864, 1.5195, 8.092797], [9.47544, 1.5195, 12.742156], [4.976995, 0.0, 3.755086], [8.432831, 0.0, 8.398352], [11.940825, 0.0, 13.057546], [12.621457, 1.5195, 3.677241], [16.077081, 1.5195, 8.322661], [4.74725, 1.5195, 12.993235], [14.897941, -0.0, 3.609747], [3.619201, 0.0, 8.243253], [7.005598, -0.0, 12.884477], [7.321014, 1.5195, 3.6132], [10.790458, 1.5195, 8.245702], [14.281716, 1.5195, 12.92677], [10.981718, 0.0, 28.271112], [8.473692, 0.0, 4.630458], [11.938957, 0.0, 9.281249], [18.396503, 1.5195, 28.310382], [1.130532, 1.5195, 4.638244], [4.585207, 1.5195, 9.282798], [13.280496, -0.0, 4.615043], [2.000642, 0.0, 9.254046], [5.388951, -0.0, 13.931972], [5.62071, 1.5195, 4.680364], [9.079579, 1.5195, 9.320722], [12.587727, 1.5195, 13.981716], [14.678903, -0.0, 1.802921], [3.411916, 0.0, 6.429579], [6.859578, -0.0, 11.069893], [7.441446, 1.5195, 1.761545], [10.946516, 1.5195, 6.389543], [14.41104, 1.5195, 11.06472], [3.367364, 0.0, 2.881089], [6.817563, 0.0, 7.532998], [10.331245, 0.0, 12.179273], [11.028119, 1.5195, 2.784421], [14.48539, 1.5195, 7.427358], [3.174764, 1.5195, 12.078253], [13.493929, -0.0, 15.022989], [16.96764, 0.0, 19.813237], [5.656853, -0.0, 24.612276], [6.298681, 1.5195, 14.922017], [9.765548, 1.5195, 19.727744], [13.204231, 1.5195, 24.525488], [8.65437, -0.0, 15.008546], [12.103144, 0.0, 19.796041], [15.54089, -0.0, 24.602718], [16.151127, 1.5195, 15.192763], [4.818133, 1.5195, 19.977806], [8.247326, 1.5195, 24.761872], [3.977312, 0.0, 15.176419], [7.349847, 0.0, 19.992093], [10.790188, 0.0, 24.787869], [11.178531, 1.5195, 15.211278], [14.579477, 1.5195, 20.031228], [18.009567, 1.5195, 24.82135], [5.756216, 0.0, 17.362352], [9.185273, 0.0, 22.158994], [12.650841, 0.0, 26.955834], [12.929711, 1.5195, 17.479668], [16.364605, 1.5195, 22.270697], [19.749623, 1.5195, 27.073254], [15.375164, -0.0, 17.742021], [18.812681, 0.0, 22.542333], [7.463583, -0.0, 27.331645], [8.186466, 1.5195, 17.670017], [11.623436, 1.5195, 22.468682], [15.104903, 1.5195, 27.247797], [10.531748, 0.0, 17.67535], [13.965336, 0.0, 22.488082], [17.46988, 0.0, 27.291657], [17.795277, 1.5195, 17.643574], [6.482043, 1.5195, 22.455619], [9.884503, 1.5195, 27.218867], [15.420523, -0.0, 13.98441], [4.142159, 0.0, 18.736691], [7.569153, -0.0, 23.530123], [8.011105, 1.5195, 13.940213], [11.489883, 1.5195, 18.724342], [14.92825, 1.5195, 23.524574], [8.810879, 0.0, 18.702702], [12.245215, 0.0, 23.508484], [15.749215, 0.0, 28.276752], [16.02241, 1.5195, 18.738934], [19.456123, 1.5195, 23.543287], [2.164672, 1.5195, -0.004548], [10.327805, 0.0, 15.805674], [13.74841, 0.0, 20.626918], [17.191473, 0.0, 25.434053], [17.863045, 1.5195, 15.787295], [6.512458, 1.5195, 20.604881], [9.940383, 1.5195, 25.374008], [13.755038, -0.0, 16.875114], [17.19786, 0.0, 21.666831], [5.843731, -0.0, 26.467427], [6.596766, 1.5195, 16.767204], [10.030899, 1.5195, 21.570064], [13.497052, 1.5195, 26.363396]]}}, "run_times": ["r²SCAN relaxation of a strained layer in the DFT code (20 atoms): 43 s on 16 vCPUs (AMD EPYC).", "r²SCAN bands and permittivity of a strained layer in the DFT code (20 atoms): 186 s on 16 vCPUs (AMD EPYC).", "r²SCAN, HSE06, dielectric-dependent hybrid and spin–orbit levels of a strained layer in the DFT code (20 atoms): 80 s on 16 vCPUs (AMD EPYC).", "r²SCAN relaxation of a strained layer in the DFT code (20 atoms): 40 s on 16 vCPUs (AMD EPYC).", "r²SCAN bands and permittivity of a strained layer in the DFT code (20 atoms): 39 s on 16 vCPUs (AMD EPYC).", "r²SCAN, HSE06, dielectric-dependent hybrid and spin–orbit levels of a strained layer in the DFT code (20 atoms): 39 s on 16 vCPUs (AMD EPYC).", "r²SCAN relaxation of the superlattice (120 atoms): 82 s on 16 vCPUs (AMD EPYC)."]}